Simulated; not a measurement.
{"formula": "Cs2CeZnO4", "space_group": "I-4", "property": "electric field gradients and quadrupole couplings", "method": {"name": "r²SCAN", "program": "dft", "known_error": "In our tests on 74 crystals, 83 quadrupole couplings of various elements lay typically 10% from the measured ones, and within 25% four times in five, though small ones can be far off."}, "notes": ["The gradients are for atoms at rest. Vzz is the tensor's principal value of largest size. A coupling is the size of eQVzz/h, for the isotope's tabulated quadrupole moment Q (Stone, IAEA, INDC(NDS)-0833, 2021). A site's number counts its element's sites in the structure's order.", "Spin–orbit coupling is left out, which can move the gradients at and beside Ce. In our tests it moved some heavy elements' by next to nothing, and Bi's in Bi₂Se₃ by over half.", "The remaining notes are on the crystal's structure and ground state.", "The gap of an oxide of Zn, Cd, In or tetravalent Sn in r²SCAN is often half the real one."], "caution": "Some of these results are doubtful; see the notes after them.", "structure": {"cell": {"a": 6.326, "c": 8.459}, "sites": [["Cs", "2a", 0, 0, 0], ["Cs", "2c", 0, 0.5, 0.25], ["Ce", "2b", 0, 0, 0.5], ["Zn", "2d", 0, 0.5, 0.75], ["O", "8g", 0.1176, 0.2601, 0.6294]], "relaxed_in": "r²SCAN", "starting_structure": "a calculated one from the Alexandria database"}, "values": {"sites": {"Cs1": {"Vzz_1e21_V_per_m2": 7.01, "asymmetry": 0.0, "isotope": "133Cs", "quadrupole_coupling_size_MHz": 0.581, "highest_NQR_line_MHz": 0.125}, "Cs2": {"Vzz_1e21_V_per_m2": 4.12, "asymmetry": 0.0, "isotope": "133Cs", "quadrupole_coupling_size_MHz": 0.342, "highest_NQR_line_MHz": 0.073}, "Ce": {"Vzz_1e21_V_per_m2": 12.5, "asymmetry": 0.0}, "Zn": {"Vzz_1e21_V_per_m2": 2.73, "asymmetry": 0.0, "Vzz_axis": "along c", "isotope": "67Zn", "quadrupole_coupling_size_MHz": 8.05, "highest_NQR_line_MHz": 2.42}, "O": {"Vzz_1e21_V_per_m2": 2.91, "asymmetry": 0.88, "isotope": "17O", "quadrupole_coupling_size_MHz": 1.8, "highest_NQR_line_MHz": 0.487}}}, "ground_state": {"method": "r²SCAN", "program": "dft", "energy_above_hull_meV_per_atom": 76, "magnetic_order": "none"}, "notes_on_the_results": {"notes": ["Where the asymmetry is near 1, Vzz's sign and axis say little."]}, "run_times": {"this_property": ["r²SCAN single point with electric field gradients (8 atoms, 6×6×6 k-mesh): 13 s on 4 vCPUs (AMD EPYC)."]}}